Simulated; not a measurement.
{"formula": "TaCl4", "space_group": "C2/m", "property": "relaxed structure and ground state", "method": {"name": "BLYP", "program": "dft", "in_general": "The crystal is relaxed with density functional theory in a plane-wave PAW code, using BLYP, a GGA functional, with spin. DFT starts from a learned potential's guess (PET-MAD or PET-OMat) where that lies near the starting structure, and from the starting structure too where the guess goes far. A few collinear magnetic orders are tried wherever a moment survives, and the relaxation keeps the starting symmetry unless such an order lowers it. All this is at 0 K, for perfectly ordered crystals, without zero-point energy, spin–orbit coupling, a Hubbard U or long-range dispersion forces."}, "caution": "Some of these results are doubtful; see the notes after them.", "values": {"volume_Å3_per_atom": 74.84, "density_g_per_cm3": 1.43, "formation_energy_eV_per_atom": -1.403, "band_gap_eV": 1.29, "least_direct_gap_eV": 1.29, "magnetic_order": "none"}, "structure": {"cell": {"a": 20.733, "b": 6.984, "c": 13.783, "beta": 131.41}, "sites": [["Ta", "4g", 0, 0.2189, 0], ["Cl", "4i", 0.1252, 0, 0.1252], ["Cl", "4i", 0.392, 0, 0.892], ["Cl", "8j", -0.0007, 0.2434, 0.1681]], "relaxed_in": "BLYP", "starting_structure": "a measured one from the Crystallography Open Database", "before_relaxation": {"space_group": "C2/m", "cell": {"a": 11.898, "b": 6.775, "c": 8.145, "beta": 131.53}, "sites": [["Ta", "4g", 0, 0.2203, 0], ["Cl", "4i", 0.2129, 0, 0.1855], ["Cl", "4i", 0.3129, 0, 0.8363], ["Cl", "8j", 0.023, 0.2438, 0.3017]]}}, "measured": ["The calculation began from the structure of COD 8103875 (Zeitschrift für Kristallographie 211, 818, 1996)."], "notes_on_the_results": {"notes": ["Relaxed TaCl₄: space group C2/m, which is within 0.1 Å of space group Immm, 10 atoms in the primitive cell, 74.84 Å³ per atom, 1.43 g/cm³", "Neighbours: Ta has 6 Cl (2 at 2.33, 2 at 2.48 and 2 at 2.58 Å) and 1 Ta at 3.06 Å [TaCl₆ octahedron, uneven bonds, angles 81 to 104°]. Cl1 has 2 Ta at 2.48 Å (76° apart). Cl2 has 2 Ta at 2.58 Å (99° apart). Cl3 has 1 Ta at 2.33 Å.", "The strongest bonds, judged by their lengths, form chains, and the shortest contact between those is Cl–Cl at 7.59 Å.", "DFT ends in this structure from a learned potential's guess, which lay near the starting structure.", "Formation energy: −1.403 eV per atom, from bcc Ta (space group Im-3m) and Cl₂ molecules.", "Magnetism: no moments. No lower state came from starting with parallel or opposed spins.", "Band gap (BLYP): 1.29 eV, direct, at Γ. The valence bands are as high at the zone-boundary point k = (1, 0, 0), to within 0.01 eV. Here k is in the reciprocal axes of the conventional cell."], "on_the_method": {"caveats": ["Its layers, chains or molecules are all but unbound in this functional, so its volume probably depends on where the relaxation stopped."]}}, "run_times": {"this_calculation": ["BLYP single point, 3 runs (10 atoms): from 4 s (12 k-points, light settings) to 9 s (45 k-points, spin-polarised) on 4 vCPUs (Intel Xeon), summing to 21 s.", "BLYP relaxation, 2 runs (10 atoms): 8 s (24 k-points, 2 steps) and 86 s (45 k-points, 28 steps) on 4 vCPUs (Intel Xeon).", "BLYP relaxation (10 atoms, 72 k-points, 2 steps): 9 s on 16 vCPUs (AMD EPYC).", "BLYP single point with band energies (10 atoms, 24 k-points, bands at 50 k-points): 8 s on 16 vCPUs (Intel Xeon).", "BLYP single point with band energies (10 atoms, 24 k-points, bands at 10 k-points): 7 s on 4 vCPUs (Intel Xeon).", "Together these used 13 vCPU-minutes."]}}